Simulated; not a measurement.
{"formula": "Sc3InP", "space_group": "Pm-3m", "property": "Bader charges", "method": {"name": "r²SCAN, with Bader's analysis of the density", "program": "our DFT code", "known_error": "In our tests on over 100 crystals, our DFT code's and VASP's mean charges of an element differed by 0.01 e in the median, and by about 0.3 e at most, in perchlorates, where our DFT code's match a calculation with all the electrons."}, "notes": ["A Bader charge is not an oxidation state: in a salt it's usually smaller, and in an alloy it also counts how the atoms share the space.", "Our own script averages the atoms' charges, and gives any maximum of the density on a bond between two like atoms of a non-metal or metalloid to those atoms.", "Electrons between the atoms, as in an electride, count as an atom's unless the density has a maximum there."], "values": {"mean_charges_e": {"Sc": 1.46, "In": -1.89, "P": -2.49}, "mean_basin_volumes_Å3": {"Sc": 13.6, "In": 46.6, "P": 29.1}}, "structure": {"cell": {"a": 4.882}, "sites": [["Sc", "3c", 0, 0.5, 0.5], ["In", "1a", 0, 0, 0], ["P", "1b", 0.5, 0.5, 0.5]], "relaxed_in": "r²SCAN", "starting_structure": "a calculated one from the Alexandria database"}, "ground_state": {"method": "r²SCAN", "program": "our DFT code", "energy_above_hull_meV_per_atom": 106, "magnetic_order": "none"}, "run_times": {"this_property": ["Our DFT code, r²SCAN single point with Bader charges (5 atoms, 686 k-points): 8 s on 4 vCPUs (Intel Xeon)."]}}